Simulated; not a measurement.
{"formula": "GaSb", "space_group": "F-43m", "property": "an error bar on a formation energy", "method": {"name": "BEEF-vdW's ensemble, starting from the crystal as relaxed in r²SCAN+rVV10", "program": "VASP 6.6.1", "settings": {"compare": "elements"}, "run_in": "BEEF-vdW", "as_run": ["Energies in BEEF-vdW, by VASP. Each spread is one standard deviation over its ensemble of functionals, with the structures and densities held.", "The crystal was relaxed again in BEEF-vdW, and its volume grew by 8.5%."], "by_quantity": ["formation energy: BEEF-vdW, with its ensemble's spread"], "in_general": "The crystal, its elements and competing phases are relaxed in BEEF-vdW, a trained functional with an ensemble of variants (Wellendorff et al., 2012). Of our 124 nonmagnetic compounds, 65% had a measured enthalpy within one spread. BEEF-vdW's formation enthalpies were 0.18 eV per atom too shallow for insulators, 0.12 for carbides, nitrides and borides, and about right for intermetallics. The spread misses errors that all variants share, as in NiO. VASP gives the energies, their parts, forces and stresses, and ASE makes the ensemble's members from the parts. Our own scripts step the structures to their minima, take differences between phases, and work out the members' spread and shares."}, "notes": ["Energies in BEEF-vdW, by VASP. Each spread is one standard deviation over its ensemble of functionals, with the structures and densities held.", "It wasn't set against any competing phase."], "caution": "Some of these results are doubtful; see the notes after them.", "values": {"formation_energy_in_BEEF-vdW_in_eV_per_atom": "-0.176 (relaxed again to a volume 8% larger than its ground state's)", "spread_of_the_formation_energy_over_BEEF-vdW's_ensemble_in_eV_per_atom": "0.028 (relaxed again to a volume 8% larger than its ground state's)"}, "structure": {"cell": {"a": 6.104}, "sites": [["Ga", "4a", 0, 0, 0], ["Sb", "4c", 0.25, 0.25, 0.25]], "relaxed_in": "r²SCAN+rVV10", "starting_structure": "a calculated one from the Materials Project"}, "notes_on_the_results": {"notes": ["The crystal was relaxed again in BEEF-vdW, and its volume grew by 8.5%.", "Formation energy: −0.176 eV per atom, with a spread of 0.028, from α-Ga (space group Cmce) and rhombohedral Sb (space group R-3m).", "In BEEF-vdW the crystal relaxed again to a volume 8% larger than its ground state's. So a difference from a value for the ground state's structure may be partly the structure's."], "on_the_method": {"uncertainty_of_the_calculation": {"formation energy": "0.03 eV per atom"}}}, "run_times": {"this_calculation": ["VASP, BEEF-vdW single point (2 atoms, 5×5×5 k-mesh, light settings): 9 s on 16 vCPUs (AMD EPYC).", "The learned potential PET-OMat, finite-difference Hessian to precondition DFT's relaxation, 2 runs (2 atoms): 7 to 8 s each on 4 vCPUs (AMD EPYC).", "VASP, BEEF-vdW relaxation, 2 runs (2 atoms): 58 s (1,024 k-points, 4 steps) and 66 s (12×12×12 k-mesh, 3 steps) on 16 vCPUs (AMD EPYC).", "VASP, BEEF-vdW single point with its error ensemble, 3 runs: from 26 s (2 atoms, 12×12×12 k-mesh) to 2.6 min (4 atoms, 1,440 k-points) on 16 vCPUs, summing to 4.3 min.", "Together these used 1.8 vCPU-hours."]}}